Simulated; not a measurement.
{"step": "CH2CHCHCH2O* → CH2CHCHCHO* + H*", "face": "Rh(211)", "about": "Part of a network of reactions for the thermal atomic layer deposition of Rh on itself. The slab was cut from the crystal at rev-vdW-DF2's lattice (a = 3.811 Å), and is 8.4 Å thick, with its lowest 50% of atoms held. It has (111) terraces three atoms wide, between (100) steps. In rev-vdW-DF2's tests of this slab with Cl, CO and an adatom, a finer k-mesh than the energies' moved an energy of adsorption by up to 0.02 eV (1.3%), a wider cell (where the site was the same) by 0.006 eV (0.4%), and more held layers by 0.03 eV (1.7%), where the percentages are of those energies' mean size. The clean slab has no moment in rev-vdW-DF2, but r²SCAN+rVV10 has a magnetic state that is 2 meV an atom lower, which isn't used.", "method": "Plane-wave PAW DFT in our DFT code. rev-vdW-DF2 made the structures and vibrations, from starts that learned potentials proposed, and r²SCAN+rVV10, optB88-vdW and RPBE are single points on those structures. optB88-vdW is close kin to rev-vdW-DF2, so their agreement shows little, and RPBE has no dispersion, so it binds large fragments too weakly. A star marks what is adsorbed. Each fragment is alone in its cell on a clean face, where a film that grows is crowded and rough. Energies are electronic, with no zero-point energy unless they say so. The slab is Rh72, with its lowest 36 atoms held, in a cell of 1.07 nm² by 25 Å, with a dipole correction. Its k-mesh is 2×2 shifted for structures and 3×3 for energies, which are extrapolated from a Gaussian smearing of 0.2 eV. Each energy had a search for lower electronic states. rev-vdW-DF2's also tested for a magnet, and the other methods have spin only where it found one. Wavenumbers are with the slab held still, so by the reduced mass the stretch of a bond to one of its atoms is too low, by up to about half where that atom is much the lighter. Reactants and products are each at their lowest found, and apart, from runs that aren't among those timed here. Atoms count as bonded within 1.22 times the sum of their covalent radii plus 0.1 Å, and hollows of different stacking aren't told apart.", "search": "The learned potential PET-MAD began 18 scans and 40 guesses with the bonds half made, and refined the lowest, which it also tried at 24 other places. Another learned potential climbed from 32 copies of the lowest tops. DFT tried 3 of the lowest paths, and a lower one may exist. Moves between sites and conformers are taken to be faster than the step. One calculator jumped between all these structures, which is the likely cause of any warning on its trajectory's energy.", "known_errors": ["Against 15 barriers of small molecules on Ru, Rh, Ir and NiAl, derived from measurements (three are those of functionals that match molecular beams, one of them RPBE), the mean absolute error was 0.41 eV (46% of the mean size) in rev-vdW-DF2, 0.50 (55%) in r²SCAN+rVV10, 0.35 (39%) in optB88-vdW and 0.16 (18%) in RPBE. On average rev-vdW-DF2 put the 7 from the gas 0.56 eV (77%) too low, the 5 splittings on the surface 0.29 eV (31%) too low and the 3 recombinations 0.28 eV (22%) too high. In rev-vdW-DF2, 29 differences between them of over 0.2 eV (0.87 on average) were 58% off, and 86% had the right sign. So rev-vdW-DF2 missed our pass mark (0.2 eV and 25%, with differences under 50% off and 85% right in sign). RPBE met it. Trends between faces are barely tested. No measured case had a halogen, a precursor or a large ligand, or was on Mo or a silicide.", "A random 162 steps were searched again on PET-MAD alone, about three times as hard and from another seed. In rev-vdW-DF2 its top was over 0.1 eV lower (about 14% of a typical barrier) in 24, and that much higher in 11. Only 10 of the lower ones were converged saddles that lead to the products, and those were at most 0.5 eV lower.", "As a test of the program alone, VASP made r²SCAN+rVV10 single points on the same structures for 1099 steps of smaller fragments without spin. Its barriers differed from our DFT code's by a mean 0.004 eV (0.6% of their mean size), and by at most 0.03."], "outcome": "The top is a saddle that was converged on DFT's forces, with a negative curvature along its mode. DFT relaxations from its two sides gave the structures before and after it. Those could stop at 0.05 eV/Å, so either may be a shelf and no true minimum.", "top_above_the_reactants_eV": {"rev-vdW-DF2": 0.4, "r²SCAN+rVV10": 0.41, "optB88-vdW": 0.45, "RPBE": 0.37, "range": "0.08 eV, 20% of their mean size (0.05 eV without RPBE)"}, "reaction_energy_eV": {"rev-vdW-DF2": -0.78, "r²SCAN+rVV10": -0.85, "optB88-vdW": -0.73, "RPBE": -0.82, "range": "0.12 eV, 15% of their mean size (0.12 eV without RPBE)", "signs": "agree"}, "rates": {"about": "By transition-state theory, at kT/h over the highest in free energy of the top and the two sides, with no tunnelling, diffusion or count of equivalent paths. Where two fragments meet, a constant is per site, and is to be multiplied by both coverages. The adsorbate's atoms vibrate harmonically on a rigid slab, with imaginary modes and those under 50 cm⁻¹ raised to that, which understates the entropy of what is loosely bound.", "°C": [200, 300, 400], "forward": {"rev-vdW-DF2_zero_point_change_to_the_top_eV": -0.12, "rev-vdW-DF2_prefactor_over_the_top_at_300_°C_per_s": "5.1e+12", "log10_rate_constant_per_s": {"rev-vdW-DF2": [9.7, 10.3, 10.7], "r²SCAN+rVV10": [9.6, 10.2, 10.6], "optB88-vdW": [9.1, 9.8, 10.3], "RPBE": [10.0, 10.5, 10.9], "range": [0.9, 0.7, 0.6], "range_without_RPBE": [0.6, 0.5, 0.4]}}, "backward": {"rev-vdW-DF2_zero_point_change_to_the_top_eV": 0.03, "rev-vdW-DF2_prefactor_over_the_top_at_300_°C_per_s": "2.3e+12", "log10_rate_constant_per_s": {"rev-vdW-DF2": [-0.4, 1.8, 3.4], "r²SCAN+rVV10": [-1.4, 1.0, 2.7], "optB88-vdW": [-0.5, 1.8, 3.3], "RPBE": [-0.6, 1.7, 3.3], "range": [1.0, 0.8, 0.7], "range_without_RPBE": [1.0, 0.8, 0.7]}}}, "in_rev-vdW-DF2": {"apart": {"CH2CHCHCH2O*": "C to 1 Rh (×3); O to 2 Rh", "CH2CHCHCHO*": "C to 1 Rh (×4); O to 1 Rh", "H*": "H to 2 Rh"}, "along_the_path": {"before": {"eV_against_the_top_on_the_structures_mesh": -0.43, "parting_C8–H10_Å": 1.11, "bonded": "C to 1 Rh (×3); O to 1 Rh"}, "top": {"eV_against_the_top_on_the_structures_mesh": 0.0, "parting_C8–H10_Å": 1.24, "bonded": "C to 1 Rh (×4); H to 1 Rh; O to 1 Rh"}, "after": {"eV_against_the_top_on_the_structures_mesh": -0.92, "parting_C8–H10_Å": 2.83, "bonded": "C to 1 Rh (×4); H to 3 Rh; O to 1 Rh"}}, "at_the_top": {"bonds_to_the_slab_Å": {"C1–Rh(s)": [2.14], "C4–Rh(s)": [2.31], "C6–Rh(s)": [2.08], "C8–Rh(s)": [2.34], "H10–Rh(s)": [1.86], "O11–Rh(s)": [2.0]}, "own_bonds_Å": {"C1–C4": 1.42, "C4–C6": 1.45, "C6–C8": 1.5, "C8–H10": 1.24, "C8–O11": 1.36}, "bader_charge_e": -0.42, "bader_charges_e": {"C1": -0.1, "C4": -0.08, "C6": -0.09, "C8": 0.55, "O11": -0.97}, "work_function_eV": {"clean": 5.15, "with_it": 4.69}, "d_band_centre_of_the_bonded_atoms_when_clean_eV": -1.59, "largest_move_of_a_slab_atom_Å": 0.13, "wavenumbers_cm-1": "247i 69 89 134 217 309 367 397 438 450 497 690 702 855 870 907 925 998 1049 1089 1143 1190 1212 1272 1386 1397 1458 1689 2827 3003 3019 3053 3087", "structure_Å": "C1 0.00 0.00 1.93; H2 0.74 0.77 1.70; H3 -0.88 0.35 2.48; C4 0.42 -1.35 2.10; H5 -0.28 -2.04 2.58; C6 1.77 -1.85 1.88; H7 2.62 -1.16 1.86; C8 2.01 -3.30 2.19; H9 1.54 -3.62 3.15; H10 1.19 -3.88 1.46; O11 3.25 -3.83 2.00; Rh(s) -0.65 -0.90 0.10; Rh(s) 1.38 -2.70 0.02; Rh(s) 3.56 -4.34 0.09"}}, "run_times": ["a search for a fragment's poses with the learned potential PET-MAD (83 atoms): 816 s on 16 vCPUs (AMD EPYC).", "a search for a step's saddles with the learned potential PET-MAD (83 atoms): 1,176 s on 16 vCPUs (AMD EPYC).", "rev-vdW-DF2 search for a saddle and its ends in our DFT code, with the learned potential PET-MAD choosing the steps (83 atoms): 801 s on 16 vCPUs (AMD EPYC).", "rev-vdW-DF2 relaxation of a slab in our DFT code (72 atoms): 34 s on 16 vCPUs (AMD EPYC).", "rev-vdW-DF2 single point on a slab in our DFT code, with a search for lower electronic states, 3 runs (72 to 83 atoms): 25 to 493 s each on 16 vCPUs (AMD EPYC, Intel Xeon).", "r²SCAN+rVV10 single point on a slab in our DFT code, with a search for lower electronic states, 2 runs (72 to 83 atoms): 122 to 206 s each on 16 vCPUs (AMD EPYC).", "optB88-vdW single point on a slab in our DFT code, with a search for lower electronic states, 2 runs (72 to 83 atoms): 38 to 75 s each on 16 vCPUs (AMD EPYC, Intel Xeon).", "RPBE single point on a slab in our DFT code, with a search for lower electronic states, 2 runs (72 to 83 atoms): 29 to 59 s each on 16 vCPUs (AMD EPYC).", "searches for saddles and their ends with a learned potential, and not DFT (83 atoms): 23 s on one shared H100.", "rev-vdW-DF2 force constants of an adsorbate by finite differences in our DFT code, 2 runs (83 atoms): 508 to 658 s each on 16 vCPUs (AMD EPYC)."]}